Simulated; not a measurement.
{"formula": "Ir2GeSi", "space_group": "P2_1/m", "property": "plasma frequency and Fermi velocity", "method": {"name": "r²SCAN", "program": "The DFT code and BoltzTraP2 26.3.1", "known_error": "In our tests on 28 metals, its plasma frequencies missed the measured ones by 13% in the median and were mostly too high, most of all in the magnets Fe and FeSn, at 1.7 and 2.6 times the measured."}, "notes": ["BoltzTraP2 interpolated the bands from 468 irreducible k-points. The sums over the Fermi surface are at 300 K, without spin–orbit coupling. The plasma frequency is Drude's, unscreened. All electrons are taken to have one mean free path λ, which isn't calculated. Correlations that make electrons heavier are left out."], "values": {"plasma_frequency_eV": 4.48, "rms_fermi_velocity_1e5_m_per_s": 4.69, "resistivity_times_mean_free_path_1e-16_ohm_m2": 12.8, "lowest_plasma_frequency_eV": 2.57, "highest_plasma_frequency_eV": 6.28, "resistivity_times_mean_free_path_along_best_axis_1e-16_ohm_m2": 7.69, "resistivity_times_mean_free_path_along_worst_axis_1e-16_ohm_m2": 27.9}, "structure": {"cell": {"a": 5.537, "b": 3.444, "c": 6.258, "beta": 89.93}, "sites": [["Ir", "2e", -0.0017, 0.25, 0.2184], ["Ir", "2e", 0.5032, 0.25, 0.3053], ["Ge", "2e", 0.6892, 0.25, 0.9265], ["Si", "2e", 0.1831, 0.25, 0.5706]], "relaxed_in": "r²SCAN", "starting_structure": "a calculated one from the Open Quantum Materials Database"}, "ground_state": {"method": "r²SCAN", "program": "dft", "energy_above_hull_meV_per_atom": 18, "magnetic_order": "none"}, "notes_on_the_results": {"notes": ["The plasma frequency is 6.28 eV along b, 3.76 at 13° from the normal to the ab plane and 2.57 at 13° from a, with a root mean square of 4.48. On their own k-mesh, these sums have 0.52 states per eV and atom at the Fermi level.", "The resistivity times λ is 7.69 × 10⁻¹⁶ Ω m² along b, 14.8 at 13° from the normal to the ab plane and 27.9 at 13° from a, with a harmonic mean of 12.8.", "The remaining notes are on the crystal's structure and ground state.", "The crystal lies 18 meV per atom above another structure of this formula, one from Alexandria in space group P2_1/c."]}, "run_times": {"this_property": ["r²SCAN single point with band energies, 3 runs (8 atoms, 360 k-points): from 8 s (bands at 171 k-points) to 11 s (bands at 320 k-points) on 16 vCPUs (AMD EPYC), summing to 30 s.", "BoltzTraP2, band interpolation and Boltzmann transport, 2 runs (8 atoms, 4 bands): 4 s (171 irreducible k-points) and 4 s (468 irreducible k-points) on 4 vCPUs (AMD EPYC).", "Together these used 8.5 vCPU-minutes."]}}